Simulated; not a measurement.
{"formula": "ScCuSi", "space_group": "P6_3mc", "property": "optical response and colour of a metal", "method": {"name": "r²SCAN", "program": "dft", "known_error": "In our tests on 21 metals, its reflectance near 633 nm missed the measured one by 4 percentage points in the median, but by 19 to 28 in copper, TiN and AuAl₂, and in an earlier test by 38 in VN."}, "notes": ["The spectrum is that of independent particles, without local fields or spin–orbit coupling. The free electrons' damping isn't calculated, but taken as 0.1 eV. The transitions between bands are smeared by 0.1 eV, and their lifetimes, which would smooth peaks and dips, are left out.", "A reflectance is a flat surface's at normal incidence, and the colour is that of its mirror reflection in daylight. They and ε are means over polarisations. The film is free-standing and has that mean ε, and the sunlight is AM1.5G. The sphere is far smaller than the wavelength, and a value for a range is a mean over photon energy.", "r²SCAN puts the filled d bands of Cu too high, so any transitions from them begin too low, in a true metal by some tenths of an eV.", "The lowest plasmon is taken as the first energy at which ε₁ rises through zero with an ε₂ under 2, or under 5 if that zero is sharp. The strongest peak of energy loss can lie far higher. Over 8 eV ε₁ often grazes zero, so the plasmon can be many eV wide, and another zero could have counted. Its energy hasn't been tested against measurement."], "values": {"unscreened_plasma_energy_of_free_electrons_eV": 1.84, "least_unscreened_plasma_energy_over_polarisations_eV": 1.19, "polarisation_of_plasmon_and_onset": "across c", "lowest_plasmon_eV": 15.87, "interband_onset_eV": null, "reflectance_percent": {"450 nm": 48, "550 nm": 57, "633 nm": 61, "650 nm": 61}, "permittivity_at_633_nm": {"ε1": 6.7, "ε2": 41}, "interband_ε2": {"0.5 eV": 1.3, "0.75 eV": 9.4, "1 eV": 19, "1.25 eV": 16, "1.5 eV": 15, "2 eV": 38, "3 eV": 12, "5 eV": 10}, "colour_CIELAB": {"L*": 81, "a*": 0, "b*": 9, "C*": 9}, "sunlight_absorbed_by_an_opaque_piece_percent": 48, "daylight_through_a_10_nm_film_percent": 18, "width_of_hyperbolic_range_eV": 0.0, "absorption_of_a_small_sphere_in_water_um2_per_um3": {"400 to 700 nm": 13, "700 to 1350 nm": 2.5}, "mean_interband_ε2_from_800_to_2500_nm": 13}, "structure": {"cell": {"a": 4.073, "c": 6.534}, "sites": [["Sc", "2a", 0, 0, 0], ["Cu", "2b", "1/3", "2/3", 0.195], ["Si", "2b", "1/3", "2/3", 0.7799]], "relaxed_in": "r²SCAN", "starting_structure": "a calculated one from the Alexandria database"}, "ground_state": {"method": "r²SCAN", "program": "dft", "energy_above_hull_meV_per_atom": 0, "magnetic_order": "none"}, "notes_on_the_results": {"notes": ["The free electrons' plasma energy is 1.84 eV (2.1 across c and 1.2 along c). The plasmon is given for light polarised across c, where the crystal conducts best. That polarisation's ε₁ first rises through zero at 0.39 eV, but with an ε₂ of 9.4 that is too damped to count as a plasmon. The lowest zero that is sharp, or has little loss, is the plasmon at 15.87 eV.", "Up to 8 eV, the mean ε₂ of the transitions between bands has a local peak of 42 at 1.9 eV. For light polarised across c, the ε₂ of the transitions between bands is already over 1 at 0.3 eV, the lowest energy that is looked at, so no onset is given. A clear window, in which it stays under 1 just above the plasmon, is looked for only where the plasmon lies under 5 eV.", "At 633 nm, by axis, ε is 10 + 32i across c and −0.83 + 59i along c. Depending on the polarisation, it reflects 57% across c and 70% along c, a contrast of 12 points by the unrounded values.", "The absorption of a small sphere of it in water has no strong, clear peak between 0.5 and 5 eV, but rises to 49 μm² per μm³ by 5 eV. The sphere's plasmon needs ε₁ near −3.5 and a small ε₂.", "From 1.96 eV to 3.30 eV, ε₁ is negative for one polarisation and positive for another, and that is the widest of several such stretches. But to count as hyperbolic it has to be larger in size than ε₂ in both, and no such range is 0.05 eV wide. Within that stretch it comes nearest at 2.95 eV, where ε is 3.9 + 13i across c and −3.4 + 11i along c."]}, "run_times": {"this_property": ["r²SCAN single point with independent-particle optics (6 atoms, 847 k-points, 74 bands, k·p interpolation between the k-points): 44 s on 4 vCPUs (AMD EPYC)."]}}